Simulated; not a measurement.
{"series": "Guests put into the same voids of amorphous Ta₄₀W₃₅Si₂₅, in which only the guest changes", "guest": "Cu", "host": "amorphous Ta₄₀W₃₅Si₂₅", "what": "One extra Cu atom, put in turn into each cell's roomiest void and the roomiest that lies 4.5 Å or more from that, and the lowest way that was found out of the place in which it comes to rest. That can be the site of a host atom, which it has pushed away. These are single hops, often uphill or with neighbours moving too, and not a path across the film.", "method": "Plane-wave PAW DFT in our DFT code, in neutral cells at the host's own lattice, with a Gaussian smearing of 0.1 eV and no vibrational terms. r²SCAN relaxed the atoms to about 0.025 eV/Å, and ran climbing-image elastic bands to 0.06, at the one k-point (¼, ¼, ¼) and without the program's default test that a top has only one unstable direction. Its energies are single points with a search for lower electronic states, on a shifted 2×2×2 mesh, with a smooth cutoff centred on 510 eV, and are extrapolated to no smearing. PBEsol and RPBE have the same structures, scaled to the host's volume in that functional, with no relaxation or search of their own, so a very low barrier can come out negative. They start from r²SCAN's state, or for a foreign guest from V to Ni afresh, with a moment on it.", "search": "The learned potential PET-MAD-S 1.6 let the guest fall, up to six times, to any lower state that it found within 2 Å or behind a barrier under 0.3 eV. It then pulled it in up to 16 directions until it rested in a well 2 Å or more away, and relaxed up to six of those paths. r²SCAN ran up to four of the lowest. From r²SCAN's start, another learned potential then made bands to up to 32 points around the guest, and r²SCAN ran up to three of the lowest. Where r²SCAN met a lower start, both searches proposed again from there, for up to six rounds in all. r²SCAN's lowest band from the last start that moves the guest 1.8 Å or more is given, with any that ends in a well preferred. In 2 of the voids a like guest's result pointed to a much lower path or site, so its path, or its whole structure with this guest in its place, was tried too, with more rounds from any lower start. ", "definitions": "The solution energy is the cell's with the guest, less the host's and that of an atom of the guest's element. Where the host relaxed to a lower state once the guest was taken out, that state is the reference (host_settled_by_eV). The barrier is the path's top over its start, and the top over the element is the sum of those two. Any settling of the glass along the path counts in its top and end. An element's reference is its crystal, relaxed in each functional: face-centred cubic Cu. A rate is (kT/h) exp(−barrier/kT), with that prefactor assumed, for a guest that is already at the start. It ignores the hop back, and so is no rate of diffusion. Neighbours lie within 0.45 Å of the sum of the two covalent radii. Charges and volumes are Bader's, and are null where the program warned of unstable basins at or beside the guest, and for Be, whose charges proved erratic. Moments are Hirshfeld's, and in a host that is otherwise no magnet a small one on the cell alone may be an artefact. atoms_near lists those within 3.6 Å of the guest, by their x, y and z from it in Å. band is at the one k-point, and gives each image's distance of the guest from its start in Å, and its energy in eV. Of the other bands, an unfinished one was usually stopped as too high, so its top is no saddle, and one to no well ends under 0.05 eV below its top. band's_warnings are the program's own codes. estimated_change_at_a_relaxed_volume_eV comes from the pressures and the bulk modulus, and isn't included in any value.", "lab_check": "This missed its check. It rests on three loose measurements of Cu's activation energy, with a mark of 25% on average. The last probably includes the energy of solution, and our mean top over the element is 58% under it. We found no value that we could use for amorphous Ta–N, Ta–Si–N, Ti–Si–N, W–N or a carbide. In 32 scored cases in metallic glasses the same barrier was on average 53% off, and too low in all. So these single hops' barriers and rates shouldn't be taken for those of long-range diffusion. No solution energy was checked.", "known_errors": "Sites differ, so in nitrides and carbides a case's mean solution energy has a standard error of about 0.24 eV (34% of its typical size), and its mean barrier one of 0.23 eV (18%). In other hosts those are 0.16 eV (26%) and 0.18 eV (16%). A missed path leaves a barrier too high, and a missed site leaves a solution energy too high and usually its barrier too low. A settling of the glass that no run exposed counts as binding, and leaves a solution energy too low. The later rounds of the search lowered the first round's top by over 0.1 eV in 161 of 791 voids. In 5% of hops the motion across the top is chiefly the host's, so the barrier of the guest's own step may differ. In 15 cases, a search twice as hard from another seed moved 90 solution energies by a mean of 0.24 eV (31% of their mean size): 22 down and 14 up by over 0.1 eV, and at worst by 2.0. It moved 88 barriers by a mean of 0.29 eV (22% of their mean size): 22 down and 24 up by over 0.1 eV, and at worst by 2.5. It moved those 15 cases' mean barriers by a mean of 0.16 eV (12% of their mean size). Going from the one k-point to the mesh moved 1309 barriers of voids and vacancies by a mean of 0.05 eV (5% of their mean size), and a 3×3×3 mesh then moved 16 voids' barriers by a mean of 0.02 eV (1% of their mean size). VASP's r²SCAN, on the same structures, differed from 23 barriers by a mean of 0.005 eV (0.5% of their mean size). The test of a top's order left 13 voids' barriers unchanged, 12 of them in metallic glasses. Three more, in trial cells of nitrides, gave no comparison, as the repeat found a lower start. No larger cell was tried.", "the_host": {"cells": "3 periodic cells with no surface, chosen from four or five for a low energy and no strong Bragg peak, though so small a cell can be partly ordered or demixed. Learned potentials quenched them from the melt (NEP89, under 1 GPa, at about 4 and 60 K/ps). The learned PET-MAD-S 1.6 annealed each briefly and kept whichever of 570 or more local disturbances, swaps of unlike atoms among them, lowered it, and r²SCAN relaxed it to about zero stress. Such a glass can still settle further, and a deposited film can be more porous, less pure or crystalline.", "atoms_in_a_cell": {"Si": 25, "Ta": 40, "W": 35}, "in_r²SCAN_without_spin": {"density_g_cm3": 14.7, "one_cell's_rough_bulk_modulus_GPa": 240, "states_at_the_Fermi_level_per_eV_and_atom": 0.52, "mean_Bader_charges_e": {"Si": -0.92, "Ta": 0.78, "W": -0.23}}}, "over_the_voids": {"solution_energy_eV": {"count": 6, "mean": {"r²SCAN": 0.42, "PBEsol": 0.35, "RPBE": 0.5}, "r²SCAN's_range": [0.2, 0.79], "r²SCAN's_standard_error": 0.09, "methods'_agreement_beyond_0.05_eV": {"on_each_member's_sign": {"agree": 6, "disagree": 0}, "on_each_pair's_order": {"agree": 11, "disagree": 0, "too_close_to_tell": 4}}}, "barrier_eV": {"count": 6, "mean": {"r²SCAN": 1.18, "PBEsol": 1.17, "RPBE": 1.11}, "r²SCAN's_range": [0.63, 1.64], "r²SCAN's_standard_error": 0.16, "methods'_agreement_beyond_0.05_eV": {"on_each_member's_sign": {"agree": 6, "disagree": 0}, "on_each_pair's_order": {"agree": 14, "disagree": 0, "too_close_to_tell": 1}}}, "top_over_the_element_eV": {"count": 6, "mean": {"r²SCAN": 1.6, "PBEsol": 1.52, "RPBE": 1.61}, "r²SCAN's_range": [0.88, 2.06], "r²SCAN's_standard_error": 0.19, "methods'_agreement_beyond_0.05_eV": {"on_each_member's_sign": {"agree": 6, "disagree": 0}, "on_each_pair's_order": {"agree": 13, "disagree": 0, "too_close_to_tell": 2}}}}, "voids": [{"cell": 1, "solution_energy_eV": {"r²SCAN": 0.26, "PBEsol": 0.26, "RPBE": 0.4}, "barrier_eV": {"r²SCAN": 0.63, "PBEsol": 0.62, "RPBE": 0.59}, "top_over_the_element_eV": {"r²SCAN": 0.88, "PBEsol": 0.89, "RPBE": 0.98}, "end_over_start_eV": {"r²SCAN": 0.09, "PBEsol": 0.11, "RPBE": 0.09}, "log10_of_the_hop's_rate_per_s": {"100 °C": {"r²SCAN": 4.4, "PBEsol": 4.5, "RPBE": 5.0, "spread": 0.6}, "400 °C": {"r²SCAN": 8.5, "PBEsol": 8.5, "RPBE": 8.7, "spread": 0.2}}, "in_r²SCAN": {"start's_distance_from_the_void_Å": 0.3, "at_the_start": {"neighbours": {"Si": {"count": 3, "shortest_Å": 2.2, "mean_Å": 2.34}, "Ta": {"count": 3, "shortest_Å": 2.58, "mean_Å": 2.65}, "W": {"count": 3, "shortest_Å": 2.45, "mean_Å": 2.6}}, "charge_e": -0.86, "volume_Å³": 12.7, "moment_μB": 0.0, "atoms_near": "Si 1.37 1.62 -0.56; Si -0.31 -2.10 -0.74; W -2.30 -0.48 -0.70; W 1.11 1.07 2.06; Ta 2.42 -0.84 0.23; Si -1.84 0.62 1.69; Ta -0.48 -1.65 1.97; Ta -1.22 2.45 -0.26; W -0.54 0.26 -2.70; Ta 1.43 -1.70 -2.70"}, "host_atoms_displaced_over_1_Å_at_the_start": {}, "rise_in_the_cell's_pressure_on_insertion_GPa": 1.49, "estimated_change_at_a_relaxed_volume_eV": {"solution_energy": -0.05, "barrier": -0.01}, "at_the_top": {"neighbours": {"Si": {"count": 2, "shortest_Å": 2.27, "mean_Å": 2.34}, "Ta": {"count": 4, "shortest_Å": 2.48, "mean_Å": 2.79}, "W": {"count": 3, "shortest_Å": 2.49, "mean_Å": 2.67}}, "volume_Å³": 13.7, "moment_μB": 0.0, "atoms_near": "Si 1.19 1.90 -0.36; Si -1.42 -1.94 -0.21; Ta 2.39 -0.44 0.51; W -2.43 0.26 -0.49; Ta -0.59 -1.19 2.31; W -0.72 0.79 -2.51; W 0.95 1.37 2.23; Ta 1.16 -1.21 -2.32; Si -1.97 1.10 2.00; Ta -1.37 2.86 -0.02"}, "moving_most_across_the_top": "Si, 2.4 Å from the guest", "at_the_end": {"neighbours": {"Si": {"count": 4, "shortest_Å": 2.23, "mean_Å": 2.28}, "Ta": {"count": 5, "shortest_Å": 2.53, "mean_Å": 2.8}, "W": {"count": 2, "shortest_Å": 2.74, "mean_Å": 2.92}}, "charge_e": -0.68, "volume_Å³": 12.1, "moment_μB": 0.0}, "jump_Å": 3.28, "neighbours_left_behind": 6, "other_atoms_that_moved_over_1_Å": [], "band": [[0.0, 0.0], [0.5], [1.0, 0.63], [1.8, 0.41], [2.3, 0.28], [2.7, 0.32], [3.1, 0.03], [3.1, 0.1], [3.1, 0.55], [3.2, 0.38], [3.3, 0.07]], "band's_warnings": ["neb_end_point"], "other_bands'_tops_eV": ["0.75", "1.54 (unfinished)", "1.62 (unfinished)", "2.14 (unfinished)"], "moved_with_spin": false, "rise_in_the_cell's_pressure_from_start_to_top_GPa": 0.2}}, {"cell": 1, "doubts": ["Some of these results are doubtful; see the notes after them."], "solution_energy_eV": {"r²SCAN": 0.3, "PBEsol": 0.28, "RPBE": 0.41}, "barrier_eV": {"r²SCAN": 1.14, "PBEsol": 1.11, "RPBE": 1.13}, "top_over_the_element_eV": {"r²SCAN": 1.44, "PBEsol": 1.4, "RPBE": 1.54}, "end_over_start_eV": {"r²SCAN": -0.36, "PBEsol": -0.3, "RPBE": -0.23}, "log10_of_the_hop's_rate_per_s": {"100 °C": {"r²SCAN": -2.5, "PBEsol": -2.1, "RPBE": -2.4, "spread": 0.4}, "400 °C": {"r²SCAN": 4.6, "PBEsol": 4.8, "RPBE": 4.7, "spread": 0.2}}, "in_r²SCAN": {"start's_distance_from_the_void_Å": 0.7, "at_the_start": {"neighbours": {"Si": {"count": 3, "shortest_Å": 2.16, "mean_Å": 2.31}, "Ta": {"count": 4, "shortest_Å": 2.49, "mean_Å": 2.8}, "W": {"count": 4, "shortest_Å": 2.71, "mean_Å": 2.84}}, "volume_Å³": 12.6, "moment_μB": 0.0, "atoms_near": "Si 0.11 -1.32 1.70; Si -0.87 -1.34 -1.57; Ta 1.49 1.58 -1.21; Si -0.43 2.45 0.41; W -2.04 0.91 1.54; Ta -1.73 1.28 -1.72; W 0.49 1.17 2.58; W 1.99 -1.11 -1.76; W -2.39 -1.51 0.60; Ta 2.65 -0.68 1.14; Ta 0.66 -2.92 -0.27; Si 2.52 1.94 1.18; W 0.08 0.02 -3.43"}, "host_atoms_displaced_over_1_Å_at_the_start": {}, "rise_in_the_cell's_pressure_on_insertion_GPa": 1.18, "estimated_change_at_a_relaxed_volume_eV": {"solution_energy": -0.03, "barrier": -0.01}, "at_the_top": {"neighbours": {"Si": {"count": 3, "shortest_Å": 2.16, "mean_Å": 2.38}, "Ta": {"count": 4, "shortest_Å": 2.48, "mean_Å": 2.78}, "W": {"count": 4, "shortest_Å": 2.7, "mean_Å": 2.81}}, "charge_e": -0.72, "volume_Å³": 12.7, "moment_μB": 0.0, "atoms_near": "Si 0.07 -1.35 1.69; Si -0.84 -1.31 -1.62; Ta 1.48 1.64 -1.14; W -2.04 0.89 1.53; Ta -1.57 1.34 -1.76; Si -0.58 2.65 0.45; W 0.47 1.19 2.51; W 1.95 -1.11 -1.75; W -2.35 -1.52 0.57; Ta 2.55 -0.68 1.10; Ta 0.59 -2.98 -0.32; Si 2.60 1.95 1.16; W 0.06 0.10 -3.51"}, "moving_most_across_the_top": "Si, 5.4 Å from the guest", "at_the_end": {"neighbours": {"Si": {"count": 2, "shortest_Å": 2.38, "mean_Å": 2.47}, "Ta": {"count": 5, "shortest_Å": 2.61, "mean_Å": 2.84}, "W": {"count": 2, "shortest_Å": 2.56, "mean_Å": 2.68}}, "charge_e": -0.47, "volume_Å³": 13.4, "moment_μB": 0.0}, "jump_Å": 2.92, "neighbours_left_behind": 8, "other_atoms_that_moved_over_1_Å": ["Ta 1.9", "Si 1.8"], "band": [[0.0, 0.0], [0.0, 0.31], [0.1, 0.07], [0.1], [0.1, 0.64], [0.0, 0.72], [0.1, 0.84], [0.4, 0.74], [1.6, 0.41], [2.1, 0.08], [2.9, -0.24]], "other_bands'_tops_eV": ["1.67", "1.67", "1.71", "1.62 (unfinished)"], "moved_with_spin": false, "rise_in_the_cell's_pressure_from_start_to_top_GPa": 0.16}, "notes_on_the_results": {"doubts": ["The motion across the top is chiefly that of other atoms, so the barrier of the hopping atom's own step may differ."]}}, {"cell": 2, "solution_energy_eV": {"r²SCAN": 0.2, "PBEsol": 0.16, "RPBE": 0.29}, "barrier_eV": {"r²SCAN": 1.64, "PBEsol": 1.63, "RPBE": 1.51}, "top_over_the_element_eV": {"r²SCAN": 1.84, "PBEsol": 1.79, "RPBE": 1.8}, "end_over_start_eV": {"r²SCAN": 1.52, "PBEsol": 1.55, "RPBE": 1.43}, "log10_of_the_hop's_rate_per_s": {"100 °C": {"r²SCAN": -9.2, "PBEsol": -9.1, "RPBE": -7.5, "spread": 1.7}, "400 °C": {"r²SCAN": 0.9, "PBEsol": 1.0, "RPBE": 1.9, "spread": 1.0}}, "in_r²SCAN": {"start's_distance_from_the_void_Å": 0.4, "at_the_start": {"neighbours": {"Si": {"count": 2, "shortest_Å": 2.23, "mean_Å": 2.26}, "Ta": {"count": 5, "shortest_Å": 2.51, "mean_Å": 2.71}, "W": {"count": 2, "shortest_Å": 2.46, "mean_Å": 2.61}}, "charge_e": -0.91, "volume_Å³": 13.1, "moment_μB": 0.0, "atoms_near": "Si -0.46 1.43 -1.65; Si -1.59 -1.26 1.04; W -1.05 1.27 1.82; Ta 2.07 0.39 -1.36; Ta 0.99 -0.83 2.20; Ta -1.43 -1.06 -1.90; Ta 0.58 -2.63 -0.41; W 1.60 1.90 1.20; Ta -2.76 1.47 -0.44; Si 0.91 -1.61 -2.84; W -0.54 3.41 0.23"}, "host_atoms_displaced_over_1_Å_at_the_start": {}, "rise_in_the_cell's_pressure_on_insertion_GPa": 1.38, "estimated_change_at_a_relaxed_volume_eV": {"solution_energy": -0.04, "barrier": -0.04}, "at_the_top": {"neighbours": {"Si": {"count": 1, "shortest_Å": 2.33, "mean_Å": 2.33}, "Ta": {"count": 3, "shortest_Å": 2.38, "mean_Å": 2.82}, "W": {"count": 5, "shortest_Å": 2.48, "mean_Å": 2.65}}, "charge_e": -0.66, "volume_Å³": 13.1, "moment_μB": 0.0, "atoms_near": "Si -1.35 0.50 -1.84; Ta 1.21 -0.63 -1.96; W -1.89 0.32 1.57; W 1.07 1.36 1.82; Ta 0.08 -1.76 1.95; W 2.43 -0.99 0.55; W -1.35 2.41 0.01; W 0.61 2.12 -1.74; Si -2.41 -2.12 0.68; Ta -0.25 -3.34 -0.77; Ta 3.12 1.66 -0.55"}, "moving_most_across_the_top": "the guest", "at_the_end": {"neighbours": {"Si": {"count": 1, "shortest_Å": 2.43, "mean_Å": 2.43}, "Ta": {"count": 3, "shortest_Å": 2.41, "mean_Å": 2.75}, "W": {"count": 5, "shortest_Å": 2.39, "mean_Å": 2.57}}, "charge_e": -0.7, "volume_Å³": 13.0, "moment_μB": 0.0}, "jump_Å": 1.85, "neighbours_left_behind": 4, "other_atoms_that_moved_over_1_Å": ["W 1.4"], "band": [[0.0, 0.0], [0.1, 0.14], [0.3, 0.68], [0.5, 1.1], [0.9, 1.58], [1.3, 1.75], [1.6, 1.69], [1.9, 1.61]], "other_bands'_tops_eV": ["2.22", "2.84 (unfinished)", "3.22 (unfinished)", "3.22 (unfinished)", "3.45 (unfinished)"], "moved_with_spin": false, "rise_in_the_cell's_pressure_from_start_to_top_GPa": 0.51}}, {"cell": 2, "solution_energy_eV": {"r²SCAN": 0.79, "PBEsol": 0.68, "RPBE": 0.83}, "barrier_eV": {"r²SCAN": 1.27, "PBEsol": 1.31, "RPBE": 1.14}, "top_over_the_element_eV": {"r²SCAN": 2.06, "PBEsol": 1.99, "RPBE": 1.96}, "end_over_start_eV": {"r²SCAN": 0.8, "PBEsol": 0.89, "RPBE": 0.72}, "log10_of_the_hop's_rate_per_s": {"100 °C": {"r²SCAN": -4.2, "PBEsol": -4.7, "RPBE": -2.5, "spread": 2.2}, "400 °C": {"r²SCAN": 3.7, "PBEsol": 3.4, "RPBE": 4.6, "spread": 1.2}}, "in_r²SCAN": {"start's_distance_from_the_void_Å": 0.4, "at_the_start": {"neighbours": {"Si": {"count": 3, "shortest_Å": 2.29, "mean_Å": 2.48}, "Ta": {"count": 6, "shortest_Å": 2.43, "mean_Å": 2.75}, "W": {"count": 1, "shortest_Å": 2.55, "mean_Å": 2.55}}, "charge_e": -0.85, "volume_Å³": 13.3, "moment_μB": 0.0, "atoms_near": "Si 1.71 -0.98 -1.17; Ta -1.41 1.36 -1.44; Si -2.39 -0.68 -0.17; W 2.06 1.48 0.29; Ta -0.18 -2.55 0.42; Ta -1.40 0.23 2.19; Si -0.43 2.43 0.95; Ta 1.83 -0.82 1.78; Ta -0.65 -1.46 -2.41; Ta 1.25 1.12 -2.87; Si 0.68 3.14 -1.28"}, "host_atoms_displaced_over_1_Å_at_the_start": {}, "rise_in_the_cell's_pressure_on_insertion_GPa": 1.42, "estimated_change_at_a_relaxed_volume_eV": {"solution_energy": -0.04, "barrier": -0.05}, "at_the_top": {"neighbours": {"Si": {"count": 2, "shortest_Å": 2.28, "mean_Å": 2.47}, "Ta": {"count": 6, "shortest_Å": 2.41, "mean_Å": 2.89}, "W": {"count": 1, "shortest_Å": 2.43, "mean_Å": 2.43}}, "charge_e": -0.65, "volume_Å³": 13.8, "moment_μB": 0.0, "atoms_near": "Si -1.37 1.82 -0.09; Ta -2.16 -0.53 0.92; W 1.91 0.78 -1.30; Ta 1.69 -1.67 0.67; Si 0.77 -0.21 2.53; Ta -1.39 0.25 -2.44; Si 1.06 -1.55 -2.27; Ta 0.37 2.50 1.77; Ta 2.87 0.91 1.28; Ta -0.74 -3.08 -0.89; W -0.72 -2.43 2.31; Si 0.28 2.37 -2.68"}, "moving_most_across_the_top": "the guest", "at_the_end": {"neighbours": {"Si": {"count": 2, "shortest_Å": 2.21, "mean_Å": 2.26}, "Ta": {"count": 6, "shortest_Å": 2.52, "mean_Å": 2.81}, "W": {"count": 1, "shortest_Å": 2.55, "mean_Å": 2.55}}, "charge_e": -0.86, "volume_Å³": 14.0, "moment_μB": 0.0}, "jump_Å": 2.45, "neighbours_left_behind": 5, "other_atoms_that_moved_over_1_Å": ["Ta 1.1"], "band": [[0.0, 0.0], [0.1, 0.07], [0.4, 0.25], [0.8, 0.66], [1.6, 1.15], [2.2, 0.82], [2.5, 0.68], [2.8, 0.45], [2.9, 0.19], [2.6, 0.62], [2.5, 0.71]], "band's_warnings": ["neb_end_point"], "other_bands'_tops_eV": ["1.15", "1.15", "1.37 (unfinished)", "1.75 (unfinished)"], "moved_with_spin": false, "rise_in_the_cell's_pressure_from_start_to_top_GPa": 0.71}}, {"cell": 3, "doubts": ["Some of these results are doubtful; see the notes after them."], "solution_energy_eV": {"r²SCAN": 0.47, "PBEsol": 0.26, "RPBE": 0.47}, "barrier_eV": {"r²SCAN": 0.9, "PBEsol": 0.95, "RPBE": 0.96}, "top_over_the_element_eV": {"r²SCAN": 1.37, "PBEsol": 1.21, "RPBE": 1.44}, "end_over_start_eV": {"r²SCAN": 0.33, "PBEsol": 0.47, "RPBE": 0.4}, "log10_of_the_hop's_rate_per_s": {"100 °C": {"r²SCAN": 0.7, "PBEsol": 0.0, "RPBE": -0.1, "spread": 0.8}, "400 °C": {"r²SCAN": 6.4, "PBEsol": 6.0, "RPBE": 5.9, "spread": 0.5}}, "host_settled_by_eV": {"r²SCAN": 0.33}, "in_r²SCAN": {"start's_distance_from_the_void_Å": 0.9, "at_the_start": {"neighbours": {"Si": {"count": 2, "shortest_Å": 2.4, "mean_Å": 2.41}, "Ta": {"count": 5, "shortest_Å": 2.54, "mean_Å": 2.66}, "W": {"count": 2, "shortest_Å": 2.75, "mean_Å": 2.97}}, "charge_e": -0.79, "volume_Å³": 14.2, "moment_μB": 0.0}, "host_atoms_displaced_over_1_Å_at_the_start": {"Ta": 1}, "rise_in_the_cell's_pressure_on_insertion_GPa": 1.0, "estimated_change_at_a_relaxed_volume_eV": {"solution_energy": -0.03, "barrier": 0.01}, "at_the_top": {"neighbours": {"Si": {"count": 2, "shortest_Å": 2.19, "mean_Å": 2.36}, "Ta": {"count": 6, "shortest_Å": 2.4, "mean_Å": 2.93}, "W": {"count": 2, "shortest_Å": 2.75, "mean_Å": 2.94}}, "charge_e": -0.64, "volume_Å³": 14.5, "moment_μB": 0.0, "atoms_near": "Si 1.64 1.21 0.81; Ta -2.10 -0.80 0.84; Si -1.78 1.27 -1.27; Ta 1.89 -0.02 -1.71; W -0.90 -0.61 -2.53; Ta 0.00 0.66 2.89; W -2.02 2.14 1.08; Ta 0.72 -2.39 1.94; Ta 0.66 -3.08 -0.75; Ta 1.00 2.78 -1.41; Si -1.91 -2.62 -1.21"}, "moving_most_across_the_top": "the guest", "at_the_end": {"neighbours": {"Si": {"count": 2, "shortest_Å": 2.24, "mean_Å": 2.28}, "Ta": {"count": 5, "shortest_Å": 2.56, "mean_Å": 2.76}, "W": {"count": 3, "shortest_Å": 2.45, "mean_Å": 2.73}}, "charge_e": -0.8, "volume_Å³": 13.4, "moment_μB": 0.0}, "jump_Å": 2.31, "neighbours_left_behind": 3, "other_atoms_that_moved_over_1_Å": ["Si 2.2", "Ta 1.6", "Ta 1.3"], "band": [[0.0, 0.0], [0.3, 0.11], [0.5, 0.22], [0.5, 0.09], [0.3, 0.11], [0.2, 0.26], [1.0], [1.6, 0.62], [2.0, 0.43], [2.2, 0.2], [2.3, 0.2]], "band's_warnings": ["neb_end_point"], "other_bands'_tops_eV": ["0.92", "0.92", "0.94", "1.49", "1.17 (unfinished)", "1.69 (unfinished)"], "moved_with_spin": false, "rise_in_the_cell's_pressure_from_start_to_top_GPa": -0.2}, "notes_on_the_results": {"doubts": ["The host settled by 0.3 eV around this guest, so its cell is no longer quite the one that other guests met."]}}, {"cell": 3, "doubts": ["Some of these results are doubtful; see the notes after them."], "solution_energy_eV": {"r²SCAN": 0.51, "PBEsol": 0.46, "RPBE": 0.6}, "barrier_eV": {"r²SCAN": 1.53, "PBEsol": 1.37, "RPBE": 1.34}, "top_over_the_element_eV": {"r²SCAN": 2.03, "PBEsol": 1.83, "RPBE": 1.94}, "end_over_start_eV": {"r²SCAN": 0.89}, "log10_of_the_hop's_rate_per_s": {"100 °C": {"r²SCAN": -7.8, "PBEsol": -5.6, "RPBE": -5.2, "spread": 2.6}, "400 °C": {"r²SCAN": 1.7, "PBEsol": 2.9, "RPBE": 3.1, "spread": 1.4}}, "host_settled_by_eV": {"r²SCAN": 0.33}, "in_r²SCAN": {"start's_distance_from_the_void_Å": 0.5, "at_the_start": {"neighbours": {"Si": {"count": 3, "shortest_Å": 2.19, "mean_Å": 2.31}, "Ta": {"count": 4, "shortest_Å": 2.49, "mean_Å": 2.7}, "W": {"count": 2, "shortest_Å": 2.71, "mean_Å": 2.82}}, "charge_e": -0.77, "volume_Å³": 13.3, "moment_μB": 0.0, "atoms_near": "Si 0.62 -0.56 -2.02; Si 0.45 2.08 0.81; Si 0.78 0.10 2.32; Ta -1.77 -0.05 1.75; Ta 1.55 -1.96 0.71; W -2.16 -0.36 -1.59; Ta -0.54 1.87 -1.90; W 2.18 1.64 -1.07; Ta -1.42 -2.65 -0.05; W -1.78 2.90 0.82"}, "host_atoms_displaced_over_1_Å_at_the_start": {}, "rise_in_the_cell's_pressure_on_insertion_GPa": 1.21, "estimated_change_at_a_relaxed_volume_eV": {"solution_energy": -0.05, "barrier": -0.02}, "at_the_top": {"neighbours": {"Si": {"count": 2, "shortest_Å": 2.45, "mean_Å": 2.53}, "Ta": {"count": 3, "shortest_Å": 2.47, "mean_Å": 2.48}, "W": {"count": 3, "shortest_Å": 2.4, "mean_Å": 2.69}}, "volume_Å³": 13.2, "moment_μB": 0.0, "atoms_near": "W 0.19 -1.72 -1.66; Si -1.74 -1.68 0.38; Ta 1.38 1.27 -1.60; Ta 0.02 -0.73 2.37; Ta -2.34 0.77 0.43; W 0.11 2.18 1.34; Si 2.22 0.93 1.05; W -1.21 0.68 -2.80; Si 2.63 -1.00 -1.63; Ta 2.73 -2.03 0.81; Ta -0.75 3.21 -1.23; Ta 0.19 -3.51 0.35"}, "moving_most_across_the_top": "the guest", "at_the_end": {"neighbours": {"Si": {"count": 1, "shortest_Å": 2.68, "mean_Å": 2.68}, "Ta": {"count": 5, "shortest_Å": 2.41, "mean_Å": 2.77}, "W": {"count": 4, "shortest_Å": 2.49, "mean_Å": 2.76}}, "charge_e": -0.66, "volume_Å³": 13.5, "moment_μB": 0.0}, "jump_Å": 3.54, "neighbours_left_behind": 7, "other_atoms_that_moved_over_1_Å": ["W 1.0"], "band": [[0.0, 0.0], [0.3, 0.08], [0.4, 0.25], [0.4, 0.24], [0.7, 0.64], [1.2, 1.23], [1.9, 1.53], [2.3, 1.37], [2.8, 1.25], [3.2, 0.99], [3.5, 0.84]], "other_bands'_tops_eV": ["1.55", "1.88", "2.08", "2.08 (unfinished)", "2.26 (unfinished)"], "moved_with_spin": false, "rise_in_the_cell's_pressure_from_start_to_top_GPa": 0.31}, "notes_on_the_results": {"doubts": ["The host settled by 0.3 eV around this guest, so its cell is no longer quite the one that other guests met."]}}], "run_times": ["a search for paths on the learned potential PET-MAD-S 1.6 (101 atoms): 2,172 s on 16 vCPUs (AMD EPYC).", "r²SCAN relaxations and elastic bands in our DFT code, for a guest in a void, 14 runs (101 atoms): 43 to 133 s each on one H200.", "searches for saddles and their ends with a learned potential, and not DFT, 8 runs (101 atoms): 29 to 84 s each on one shared H100.", "searches for lower electronic states, and single points in r²SCAN, PBEsol and RPBE, in our DFT code, 7 runs (100 to 101 atoms): 38 to 118 s each on one H200.", "r²SCAN relaxations and elastic bands in our DFT code, for a guest in a void, 4 runs (101 atoms): 28 to 83 s each on one H100.", "searches for lower electronic states, and single points in r²SCAN, PBEsol and RPBE, in our DFT code, 4 runs (100 to 101 atoms): 41 to 124 s each on one H100.", "a search for paths on the learned potential PET-MAD-S 1.6, 2 runs (101 atoms): 1,221 to 1,288 s each on 4 vCPUs (AMD EPYC).", "r²SCAN relaxation of an element's crystal in our DFT code (1 atoms): 9 s on 8 vCPUs (AMD EPYC).", "PBEsol relaxation of an element's crystal in our DFT code (1 atoms): 7 s on 8 vCPUs (AMD EPYC).", "RPBE relaxation of an element's crystal in our DFT code (1 atoms): 8 s on 8 vCPUs (AMD EPYC)."]}